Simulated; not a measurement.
{"formula": "C", "space_group": "Fd-3m", "property": "a dopant's or impurity's charge states, levels and formation energy", "of": {"defect": "interstitial Mn"}, "series": ["Guests between the atoms in C (Fd-3m)", "Mn between the atoms in different crystals"], "results": {"r²SCAN": {"method": {"name": "r²SCAN supercell at one k-point, searched from several starting structures in PBEsol, corrected for its size, and set against HSE06's band edges, with the energies of the states that are stable or nearly so from a larger supercell of 280 atoms", "program": "VASP 6.6.1 for the supercells and the alignment of the band edges, and our DFT code for the host's permittivities, gap in HSE06 and competing phases, with our own scripts for the search, the relaxations and the size correction", "known_error": "As it's run here, against 10 measured levels of interstitials (all in Si or Ge), this method was 0.08 eV off on average, or 7% of the gap (18% at worst), where guessing mid-gap is 27% off. Any that it didn't find in the gap (2) count as at its edge. That passed our mark. The tests of the method as it's run here weren't blind: the calculation, and our rules for which values count, were refined after results on those cases had been seen, though nothing was fitted to them. Formation energies were checked only for 8 interstitial 3d metals in Si, and were 0.43 eV (16%) from measured ones on average, and mostly too low.", "formation_energies": "They are VASP's, all lowered by 0.16 eV, which is our DFT code's difference from it on single points at a charge of 0, each with its own elements. That is because VASP's PAW files here are lighter."}, "values": {"host_band_gap_in_HSE06_eV": 5.3, "stable_charges": [1, 0, -1, -2], "transition_levels": [{"charges": "+1/0", "above_valence_band_eV": 1.92, "below_conduction_band_eV": 3.38}, {"charges": "0/-1", "above_valence_band_eV": 3.49, "below_conduction_band_eV": 1.81}, {"charges": "-1/-2", "above_valence_band_eV": 5.14, "below_conduction_band_eV": 0.16}], "formation_energy_with_fermi_level_at_valence_band_top_eV": {"+2": 13.69, "+1": 13.35, "0": 15.27, "-1": 18.76, "-2": 23.9}, "formation_energy_with_fermi_level_in_mid_gap_eV": 15.27, "growth_for_these_energies": {"favours_the_defect": "most", "chemical_potentials_from_elements_at_0_K_eV": {"Mn": -0.31}, "in_equilibrium_with": ["solid Mn₂C (structure by analogy)"]}, "unpaired_electrons": {"+1": 0, "0": 1, "-1": 2, "-2": 1}, "capture_of_a_carrier": {"charge_before": 1, "captures": "electron", "zero_phonon_line_eV": 3.38, "relaxation_energy_eV": 0.4, "mean_phonon_energy_meV": 52, "huang_rhys_factor": 7.7, "classical_barrier_to_nonradiative_capture_eV": 5.6, "emission_peak_if_radiative_eV": 2.98, "emission_width_at_300_K_eV": 0.39}}, "bader_charges": {"method": "Bader's partition of r²SCAN's density in our DFT code, on VASP's structures and spins, in units of e. They are usually much smaller than formal charges.", "by_the_cell's_charge": {"+1": {"guest": 0.98, "nearest_neighbours": [{"element": "C", "count": 10, "mean_charge": -0.14, "in_the_perfect_crystal": 0.0}]}, "0": {"guest": 0.96, "nearest_neighbours": [{"element": "C", "count": 10, "mean_charge": -0.14, "in_the_perfect_crystal": 0.0}]}, "−1": {"guest": 0.92, "nearest_neighbours": [{"element": "C", "count": 10, "mean_charge": -0.13, "in_the_perfect_crystal": 0.0}]}, "−2": {"guest": 0.85, "nearest_neighbours": [{"element": "C", "count": 10, "mean_charge": -0.13, "in_the_perfect_crystal": 0.0}]}}}, "second_code": {"method": "Our DFT code repeated the stable states in r²SCAN as single points on VASP's structures and spins, with its own PAW files and its own energies of the elements. It then searched each for a lower electronic state, with the spin free and the atoms held. The structures, the band edges, any change in a larger supercell and any hydrogen-like estimate are taken from the first calculation, so those aren't checked.", "levels_above_valence_band": {"(+1/0)": {"VASP_eV": 1.92, "dft_eV": 1.9, "difference_as_percent_of_the_gap": -0.3}, "(0/−1)": {"VASP_eV": 3.49, "dft_eV": 3.5, "difference_as_percent_of_the_gap": 0.2}, "(−1/−2)": {"VASP_eV": 5.14, "dft_eV": 5.14, "difference_as_percent_of_the_gap": 0.0}}, "formation_energy_from_the_elements_in_mid_gap": {"VASP_eV": 15.12, "dft_eV": 14.96, "difference_as_percent": -1.1}, "search_by_charge": {"+1": "It found no state more than 0.05 eV lower.", "0": "It found no state more than 0.05 eV lower.", "−1": "It found no state more than 0.05 eV lower.", "−2": "It found no state more than 0.05 eV lower."}}, "g0w0": {"method": "Our DFT code ran G₀W₀ from r²SCAN, without spin–orbit coupling, on the host's own cell, with a k-mesh of 6×6×6, and on the defect's closed shells, with the supercell's 128 sites and one k-point. A closed shell's quasiparticle gives the level with the atoms held, and our own code corrects that for the cell's size, taking its charge as a point. VASP's energy of the relaxation that follows is added where an electron leaves, and subtracted where one arrives. A level that takes several electrons at once is the mean of its steps. These levels weren't converged in the cell's size or checked against measurements, and a d or f level can depend strongly on the functional from which G₀W₀ starts.", "host's_gap_eV": 5.78, "levels": {"(+1/0)": {"r²SCAN's_level_as_percent_of_HSE06's_gap": 36, "G₀W₀'s_level_above_its_valence_band_eV": 2.14, "as_percent_of_its_gap": 37, "steps": [{"from_charge": 1, "to_charge": 0, "G₀W₀'s_level_with_the_atoms_held_eV": 2.6, "r²SCAN's_relaxation_energy_in_the_first_supercell_eV": 0.4, "change_in_a_larger_supercell_eV": -0.06}]}}}}, "HSE06": {"method": {"name": "HSE06 supercell at one k-point, with the atoms relaxed from where r²SCAN left them after a search in PBEsol, and corrected for its size, with r²SCAN's changes of energy in a larger supercell of 280 atoms", "program": "Our DFT code, after the semilocal runs in VASP 6.6.1, with our own scripts for the search, the relaxations and the size correction", "known_error": "As it's run here, against 9 measured levels of interstitials (all in Si or Ge), this method was 0.13 eV off on average, or 12% of the gap (28% at worst), where guessing mid-gap is 26% off. Any that it didn't find in the gap (2) count as at its edge. That missed our pass mark, since it lacked over a fifth of the levels. It gave no value for 1 more. The tests of the method as it's run here weren't blind: the calculation, and our rules for which values count, were refined after results on those cases had been seen, though nothing was fitted to them."}, "values": {"host_band_gap_eV": 5.3, "stable_charges": [1, 0, -1, -2], "transition_levels": [{"charges": "+1/0", "above_valence_band_eV": 1.81, "below_conduction_band_eV": 3.48}, {"charges": "0/-1", "above_valence_band_eV": 3.4, "below_conduction_band_eV": 1.9}, {"charges": "-1/-2", "above_valence_band_eV": 5.27, "below_conduction_band_eV": 0.02}], "capture_of_a_carrier": {"charge_before": -1, "captures": "hole", "zero_phonon_line_eV": 3.4, "relaxation_energy_eV": 0.25, "mean_phonon_energy_meV": 89, "huang_rhys_factor": 2.8, "classical_barrier_to_nonradiative_capture_eV": 9.97, "emission_peak_if_radiative_eV": 3.15, "emission_width_at_300_K_eV": 0.36}}}, "DD-RSH-CAM": {"method": {"name": "DD-RSH-CAM supercell at one k-point, with the atoms relaxed from where r²SCAN left them after a search in PBEsol, and corrected for its size, with r²SCAN's changes of energy in a larger supercell of 280 atoms", "program": "Our DFT code, after the semilocal runs in VASP 6.6.1, with our own scripts for the search, the relaxations and the size correction", "known_error": "As it's run here, against 9 measured levels of interstitials (all in Si or Ge), this method was 0.23 eV off on average, or 20% of the gap (54% at worst), and mostly too high, where guessing mid-gap is 26% off. Any that it didn't find in the gap (2) count as at its edge. That missed our pass mark, since it lacked over a fifth of the levels. It gave no value for 1 more. The tests of the method as it's run here weren't blind: the calculation, and our rules for which values count, were refined after results on those cases had been seen, though nothing was fitted to them."}, "values": {"host_band_gap_eV": 5.56, "stable_charges": [1, 0, -1], "transition_levels": [{"charges": "+1/0", "above_valence_band_eV": 2.07, "below_conduction_band_eV": 3.49}, {"charges": "0/-1", "above_valence_band_eV": 3.47, "below_conduction_band_eV": 2.08}], "capture_of_a_carrier": {"charge_before": -1, "captures": "hole", "zero_phonon_line_eV": 3.47, "relaxation_energy_eV": 0.28, "mean_phonon_energy_meV": 87, "huang_rhys_factor": 3.2, "classical_barrier_to_nonradiative_capture_eV": 9.09, "emission_peak_if_radiative_eV": 3.19, "emission_width_at_300_K_eV": 0.38}}}}, "agreement": "The functionals r²SCAN, HSE06 and DD-RSH-CAM agree that this defect can turn positive (a donor level) or negative (an acceptor level), but not on its charges: in r²SCAN and HSE06 it is stable at a charge of +1, 0, −1 and −2; in DD-RSH-CAM at +1, 0 and −1. A level counts here however deep it is, and needn't dope the crystal. Of the levels that can be compared, (0/−1) differs most: r²SCAN, HSE06 and DD-RSH-CAM put it 66%, 64% and 62% of the way up their gaps, and differ by 4% of the gap. These results aren't independent: the hybrids start from r²SCAN's structures and spins, or from each other's, and try no other charge, and r²SCAN takes HSE06's band edges.", "formation_energy_from_the_elements_in_mid_gap": {"about": "The guest comes from its element at 0 K, and any atom that it replaces returns to its own, so no compound limits their chemical potentials. The Fermi level is in the middle of HSE06's gap, and each method has its own lowest charge there. The elements have r²SCAN's structures and magnetic orders in each method, but for weak moments and moves worth under 0.05 eV, and any change that r²SCAN found in a larger supercell is added in each. Unless it's noted otherwise, the r²SCAN and rev-vdW-DF2 values are VASP's, shifted by our DFT code's difference from it on single points in r²SCAN. The HSE06 value comes from the same code and supercells as its levels, with no dispersion forces. The rev-vdW-DF2 value comes from single points in VASP on r²SCAN's structures and spins, at each charge within 0.5 eV of the lowest in r²SCAN. HSE06's and rev-vdW-DF2's formation energies haven't been checked against measurements. HSE06's value rests on elemental Mn, and a hybrid is poorly suited to a magnetic metal.", "r²SCAN": {"program": "VASP, shifted towards our DFT code", "charge": 0, "energy_eV": 14.96}, "HSE06": {"program": "our DFT code", "charge": 0, "energy_eV": 15.4, "by_charge_with_fermi_level_at_valence_band_top_eV": {"+1": 13.58, "0": 15.4, "−1": 18.8, "−2": 24.07}}, "rev-vdW-DF2": {"program": "VASP, shifted towards our DFT code", "charge": 0, "energy_eV": 14.27}, "agreement": {"on_the_sign": "they agree", "spread_eV": 1.13, "spread_as_percent_of_the_mean_size": 8}}, "explaining_quantities": {"about": "These are for the first supercell, and the charges that came out stable, except those whose energy is only an estimate. Each functional relaxes from the last one's structure, and stops once it's predicted to gain under 8 meV more (16 in r²SCAN, after its first step), so distances may be a few hundredths of an Å off its own minimum, or still the last one's. One k-point can split bonds that should be equal, by as much as 6% for a soft centre in a narrow gap, and so a splitting of that size doesn't show a real distortion. A guest's move off its site may be false too. Orbitals are Kohn–Sham ones at the supercell's one k-point, which misses the band edges, and count from that functional's own valence-band top with no correction for the cell's charge, so they aren't transition levels. The nearest atoms needn't all be bonded.", "host_band_edges_on_r²SCAN's_structure_with_the_mean_potentials_aligned": {"r²SCAN": {"valence_band_top_eV": 0.0, "conduction_band_bottom_eV": 4.33}, "HSE06": {"valence_band_top_eV": -0.6, "conduction_band_bottom_eV": 4.7}}, "host_static_permittivity_in_r²SCAN_principal_values": [5.8, 5.8, 5.8], "r²SCAN": {"moments_and_shares": "within VASP's atomic spheres", "by_charge": {"+1": {"nearest_atoms_Å": {"C": [1.74, 1.75, 1.77, 1.76, 1.89, 1.89, 1.92, 1.96, 1.97, 1.98]}, "largest_move_of_a_host_atom_Å": 0.35, "the_cell's_moment_μB": 0, "highest_filled_orbital": {"eV": -0.11, "percent_on_the_guest": 54}, "lowest_empty_orbital": {"eV": 2.01, "percent_on_the_guest": 56}}, "0": {"nearest_atoms_Å": {"C": [1.74, 1.74, 1.74, 1.85, 1.85, 1.85, 1.87, 1.95, 2.04, 2.04]}, "largest_move_of_a_host_atom_Å": 0.47, "the_cell's_moment_μB": 1, "moment_on_the_guest_μB": 0.65, "highest_filled_orbital": {"eV": 1.69, "percent_on_the_guest": 58}, "lowest_empty_orbital": {"eV": 2.81, "percent_on_the_guest": 52}}, "-1": {"nearest_atoms_Å": {"C": [1.72, 1.79, 1.8, 1.83, 1.84, 1.84, 1.85, 2.02, 2.04, 2.04]}, "largest_move_of_a_host_atom_Å": 0.48, "the_cell's_moment_μB": 2, "moment_on_the_guest_μB": 1.17, "highest_filled_orbital": {"eV": 2.71, "percent_on_the_guest": 50}, "lowest_empty_orbital": {"eV": 3.76, "percent_on_the_guest": 57}}, "-2": {"nearest_atoms_Å": {"C": [1.71, 1.79, 1.82, 1.82, 1.82, 1.85, 1.87, 2.02, 2.02, 2.04]}, "largest_move_of_a_host_atom_Å": 0.48, "the_cell's_moment_μB": 1, "moment_on_the_guest_μB": 0.56, "highest_filled_orbital": {"eV": 3.62, "percent_on_the_guest": 58}, "lowest_empty_orbital": {"eV": 4.42, "percent_on_the_guest": 49}}}}, "HSE06": {"moments_and_shares": "Hirshfeld's and Voronoi's, in our DFT code", "by_charge": {"+1": {"nearest_atoms_Å": {"C": [1.73, 1.74, 1.76, 1.76, 1.89, 1.89, 1.91, 1.95, 1.96, 1.96]}, "largest_move_of_a_host_atom_Å": 0.33, "the_cell's_moment_μB": 0, "highest_filled_orbital": {"eV": -0.22, "percent_on_the_guest": 13}, "lowest_empty_orbital": {"eV": 3.13, "percent_on_the_guest": 37}}, "0": {"nearest_atoms_Å": {"C": [1.74, 1.73, 1.75, 1.85, 1.85, 1.86, 1.87, 1.94, 2.04, 2.04]}, "largest_move_of_a_host_atom_Å": 0.47, "the_cell's_moment_μB": 1, "moment_on_the_guest_μB": 0.68, "highest_filled_orbital": {"eV": 1.47, "percent_on_the_guest": 38}, "lowest_empty_orbital": {"eV": 3.94, "percent_on_the_guest": 35}}, "-1": {"nearest_atoms_Å": {"C": [1.72, 1.79, 1.79, 1.83, 1.83, 1.84, 1.84, 2.03, 2.05, 2.05]}, "largest_move_of_a_host_atom_Å": 0.5, "the_cell's_moment_μB": 2, "moment_on_the_guest_μB": 1.25, "highest_filled_orbital": {"eV": 2.63, "percent_on_the_guest": 30}, "lowest_empty_orbital": {"eV": 4.96, "percent_on_the_guest": 31}}, "-2": {"nearest_atoms_Å": {"C": [1.71, 1.79, 1.81, 1.82, 1.82, 1.83, 1.87, 2.03, 2.04, 2.06]}, "largest_move_of_a_host_atom_Å": 0.5, "the_cell's_moment_μB": 1, "moment_on_the_guest_μB": 0.62, "highest_filled_orbital": {"eV": 3.79, "percent_on_the_guest": 38}, "lowest_empty_orbital": {"eV": 5.62, "percent_on_the_guest": 26}}}}, "DD-RSH-CAM": {"moments_and_shares": "Hirshfeld's and Voronoi's, in our DFT code", "by_charge": {"+1": {"nearest_atoms_Å": {"C": [1.74, 1.74, 1.75, 1.75, 1.89, 1.89, 1.92, 1.94, 1.95, 1.96]}, "largest_move_of_a_host_atom_Å": 0.31, "the_cell's_moment_μB": 0, "highest_filled_orbital": {"eV": -0.22, "percent_on_the_guest": 12}, "lowest_empty_orbital": {"eV": 3.79, "percent_on_the_guest": 31}}, "0": {"nearest_atoms_Å": {"C": [1.73, 1.73, 1.74, 1.85, 1.85, 1.85, 1.87, 1.94, 2.04, 2.04]}, "largest_move_of_a_host_atom_Å": 0.47, "the_cell's_moment_μB": 1, "moment_on_the_guest_μB": 0.84, "highest_filled_orbital": {"eV": 1.11, "percent_on_the_guest": 33}, "lowest_empty_orbital": {"eV": 4.45, "percent_on_the_guest": 32}}, "-1": {"nearest_atoms_Å": {"C": [1.73, 1.78, 1.79, 1.83, 1.84, 1.84, 1.84, 2.03, 2.05, 2.05]}, "largest_move_of_a_host_atom_Å": 0.51, "the_cell's_moment_μB": 2, "moment_on_the_guest_μB": 1.57, "highest_filled_orbital": {"eV": 2.36, "percent_on_the_guest": 25}, "lowest_empty_orbital": {"eV": 5.56, "percent_on_the_guest": 23}}}}}, "structure": {"host": {"relaxed_in": "r²SCAN", "relaxed_by": "our DFT code", "origin_choice": 2, "cell": {"a": 3.56}, "sites": [["C", "8a", 0.125, 0.125, 0.125]], "starting_structure": "a measured one from the Crystallography Open Database"}, "defect_in_r²SCAN": {"supercell_vectors_Å": [[7.119, -7.119, 0.0], [7.119, 0.0, 7.119], [0.0, -7.119, 7.119]], "the_16_nearest_atoms_from_the_guest_by_charge_Å": {"+1": [["C", 1.03, 1.04, -0.94], ["C", 1.14, -0.76, 1.09], ["C", -0.78, -1.07, -1.17], ["C", -1.05, 1.15, 0.83], ["C", -1.87, 0.23, 0.07], ["C", -0.04, -1.88, -0.21], ["C", 0.2, -0.02, 1.91], ["C", 0.03, -0.04, -1.96], ["C", 1.97, 0.08, 0.03], ["C", 0.01, 1.98, -0.03], ["C", -0.85, -2.62, 0.82], ["C", -2.63, -0.79, 0.87], ["C", -0.81, -0.84, 2.66], ["C", -1.7, -1.7, 1.73], ["C", -2.65, 0.98, -0.95], ["C", 0.98, -2.65, -0.95]], "0": [["C", -0.8, -1.09, -1.09], ["C", 1.07, -0.65, 1.22], ["C", 1.07, 1.21, -0.65], ["C", -0.95, 1.12, 1.12], ["C", -0.06, -0.11, -1.85], ["C", -0.06, -1.85, -0.11], ["C", -1.83, 0.26, 0.26], ["C", 1.94, 0.17, 0.17], ["C", 0.07, 2.04, 0.16], ["C", 0.08, 0.16, 2.04], ["C", -0.86, 0.96, -2.57], ["C", -0.86, -2.57, 0.96], ["C", 0.97, -0.81, -2.61], ["C", 0.97, -2.61, -0.81], ["C", -2.63, 1.03, -0.75], ["C", -2.63, -0.74, 1.03]], "-1": [["C", 1.09, -0.76, 1.09], ["C", 0.61, 1.16, -1.21], ["C", -1.22, 1.16, 0.62], ["C", -1.13, -0.9, -1.12], ["C", 0.1, -0.01, 1.84], ["C", 1.84, -0.01, 0.1], ["C", -0.27, -1.8, -0.27], ["C", -0.2, 2.0, -0.2], ["C", -0.16, 0.14, -2.03], ["C", -2.03, 0.14, -0.16], ["C", 2.55, -0.81, -0.97], ["C", -0.97, -0.8, 2.55], ["C", 0.73, -2.58, -1.04], ["C", -1.04, -2.58, 0.74], ["C", 2.59, 1.01, 0.8], ["C", 0.8, 1.01, 2.6]], "-2": [["C", 1.07, -0.78, 1.08], ["C", 0.59, 1.17, -1.22], ["C", -1.25, 1.17, 0.6], ["C", 0.09, -0.02, 1.82], ["C", 1.82, -0.03, 0.09], ["C", -0.3, -1.8, -0.29], ["C", -1.18, -0.92, -1.13], ["C", -0.21, 2.0, -0.2], ["C", -0.18, 0.12, -2.01], ["C", -2.03, 0.11, -0.18], ["C", 2.53, -0.81, -0.98], ["C", -0.99, -0.81, 2.54], ["C", 2.57, 1.0, 0.79], ["C", 0.78, 1.0, 2.58], ["C", 0.7, -2.59, -1.05], ["C", -1.06, -2.59, 0.72]]}}}, "notes": {"on all the methods": ["Charges from +3 to −3 were calculated, in a supercell of 128 atoms whose images lie 10.1 Å apart. There, at one mean-value k-point, away from Γ, VASP relaxed 148 defect structures with PBEsol, and then, with r²SCAN, the best at each charge that the defect held. A relaxation stops, often at its first step in the second functional, once it is predicted to gain under 4 meV more in the first or 8 meV in the second (16 after its first step), and that gain is counted. One that runs out of steps may have up to 50 meV left. The size correction (after Kumagai and Oba) uses a static permittivity of 5.8. Of the structures in PBEsol, 120 began from random places, at charges of +2, +1, 0, −1 and −2. An earlier best structure at each such charge was also relaxed further in PBEsol, towards a tolerance of 0.2 meV. Where PBEsol left other forms near the best there, the lowest few were relaxed in r²SCAN too. That stage found no clearly lower state that is counted.", "Only its likeliest places and some random ones were calculated, so a lower one may have been missed.", "A guest that takes a host atom's site, and leaves that atom between the others, can count as this defect too, but the search often misses such forms. The values aren't compared with those of the two as separate defects, which may cost less.", "Only the nearest neighbours are listed, so longer bonds may be left out.", "Every value leaves out spin–orbit coupling, which in r²SCAN hardly changes the host's gap.", "The host was relaxed with its symmetry kept. On a coarser k-mesh that both codes took, VASP's gap with the supercell's PAW files differs from our DFT code's in HSE06 by −0.018 eV (−0.3%), and in DD-RSH-CAM by −0.009 eV (−0.2%).", "DD-RSH-CAM's share of exact exchange comes from the electronic permittivity in r²SCAN, and wasn't made self-consistent. Fitted to the screening in the random-phase approximation on r²SCAN's bands, its inverse range is 1.68 Å⁻¹.", "The search can still miss a lower structure. In 91 settled defects of a random sample, twelve further random starting structures at each charge that they held lowered the least energy at some Fermi level by over 0.1 eV in 11, in r²SCAN's first supercell. The median of those falls was 0.4 eV (17% of the gap), and the largest 1.9 eV. Counting unstable charges too, 27 of 424 states fell by over 0.1 eV. This record's search had one more round than was tested there, and how often that still misses a structure wasn't measured.", "To scale any error here, 0.1 eV is 1.9% of this crystal's gap in HSE06. The tests and other runs of ours that the methods' notes cite mostly used earlier builds of the programs."], "on r²SCAN": ["Aligned by the mean electrostatic potential, HSE06's valence-band top lies 0.60 eV below r²SCAN's, and its conduction-band bottom 0.38 eV above r²SCAN's, whose gap is 4.33 eV with the supercell's settings. Unless it is said below, a deep level stays put while those edges move, so its depth changes by that edge's shift.", "With r²SCAN, VASP also relaxed the states that are stable or nearly so in a larger supercell, of 280 atoms whose images lie 12.8 Å apart, and corrected them likewise. That changed their energies by −0.16 eV at +1, −0.23 eV at 0, −0.47 eV at −1 and −0.56 eV at −2. The results include those changes, while the structures and the relaxation that follows a capture are the first cell's. Any other charge takes the change of the nearest one that was repeated. Counting from the valence-band top, the first cell alone gave (+1/0) at 1.98 eV; (0/−1) at 3.74 eV; (−1/−2) at 5.23 eV. A still larger cell might move (0/−1) and the formation energy by up to as much again, either way.", "At a charge of +1, it has 10 C at 1.74 to 1.98 Å. At a charge of 0, with one unpaired electron and 60% of the atoms' spin on one Mn, it has 10 C at 1.74 to 2.04 Å. At a charge of −1, with two unpaired electrons and 59% of the atoms' spin on one Mn, it has 10 C at 1.72 to 2.04 Å. At a charge of −2, with one unpaired electron and 57% of the atoms' spin on one Mn, it has 10 C at 1.71 to 2.04 Å.", "From its element at 0 K, whatever else that would form, it costs 0.31 eV less.", "At a charge of +1 the defect can capture an electron from the conduction-band bottom, which frees 3.38 eV. The atoms then move, by 2.0 amu^½ Å in mass-weighted distance, and give 0.40 eV to phonons, so the emission peaks at 2.98 eV. By the forces that set off that motion, the phonons' mean energy is 52 meV, and so the Huang–Rhys factor is 7.7. That makes the band 0.34 eV wide at half its height in the cold, and 0.39 eV at 300 K. The two states' parabolas cross 5.6 eV up, which is the classical barrier to capture without light. Any error in HSE06's gap passes into these energies. Stiff modes rule the phonons' mean energy, so the Huang–Rhys factor is a lower bound. This isn't the light of a transition within Mn's own d or f shells, which wasn't calculated. In our tests of an earlier version of this method in GaN, emission peaks were 0.15 to 0.9 eV too low, or 4 to 26% of its gap.", "Where Mn has a partly filled d or f shell, its levels are less sure, since r²SCAN misplaces such a shell. That near the conduction-band bottom, and at so high a charge, (−1/−2) may not lie in the gap at all, given the error of the correction for the cell's size.", "With the Fermi level at the valence-band top, the formation energy is 14.39 eV at a charge of +3 and 30.96 eV at −3. By these runs those charges are never stable, and in a larger cell the defect may not keep them.", "The size correction reaches 1.8 eV in the first supercell, so the energy at a charge of +2 is less sure. The level (−1/−2) lies inside r²SCAN's own conduction band, and would leave the gap if it moved with that edge to HSE06's. HSE06 often makes so wide a gap too narrow, by a few tenths of an eV or, in the widest, by over 2 eV, so levels may lie further from one edge or both than is given, and one just inside the true gap may be missed. The edges' error also passes into the formation energies of charged states, and of those with a shallow or localised carrier.", "The chemical potentials rest on energies at 0 K in r²SCAN, by our DFT code, of the elements, the host and any competing phases, each relaxed within its symmetry and searched for lower magnetic states in small cells. Those phases were picked from lists of known and predicted crystals by earlier calculations and learned potentials' estimates, so one may have been missed. Unmeasured cells that seem to be only the host with a little of the guest weren't counted.", "The potentials depend on a compound of which our lists have no measured structure. If it isn't really so stable, the defect would usually cost less."], "on HSE06": ["Our DFT code then relaxed the perfect cell and eight of the defect's structures in HSE06, on the same lattice. The perfect cell's atoms hardly moved. The valence-band top is the perfect cell's highest level, moved by HSE06's step from its k-point to the true top, and the gap of 5.3 eV is HSE06's by our DFT code.", "At each structure's end our DFT code searched for a lower electronic state, with the net spin free. The atoms were held in that search, so it can miss a state that is lower only once they have moved. For the states that count it found none more than 0.03 eV lower.", "With r²SCAN, VASP also relaxed the states that are stable or nearly so in a larger supercell, of 280 atoms whose images lie 12.8 Å apart, and corrected them likewise. That changed their energies by −0.16 eV at +1, −0.23 eV at 0, −0.47 eV at −1 and −0.56 eV at −2. HSE06 wasn't run in that cell, and its energies at those charges are given the same changes. A still larger cell might move a level by up to as much again, either way. Any other charge takes the change of the nearest one that was repeated.", "As the Fermi level rises through the gap, the defect's charge goes from +1 to 0, then −1, then −2. (+1/0) lies 1.81 eV above the valence-band top and 3.48 eV below the conduction-band bottom. (0/−1) lies 3.40 eV above the valence-band top and 1.90 eV below the conduction-band bottom. (−1/−2) lies 5.27 eV above the valence-band top and 0.02 eV below the conduction-band bottom.", "Counting from the valence-band top, the study from r²SCAN's energies, in the same gap, has (+1/0) at 1.92 eV; (0/−1) at 3.49 eV; (−1/−2) at 5.14 eV.", "At a charge of +1, it has 10 C at 1.73 to 1.96 Å. At a charge of 0, with one unpaired electron and 63% of the atoms' spin on one Mn, it has 10 C at 1.73 to 2.04 Å. At a charge of −1, with two unpaired electrons and 61% of the atoms' spin on one Mn, it has 10 C at 1.72 to 2.05 Å. At a charge of −2, with one unpaired electron and 60% of the atoms' spin on one Mn, it has 10 C at 1.71 to 2.06 Å.", "The defect's own relaxation in HSE06 gained 0.02 eV at +3, 0.07 eV at +2, 0.03 eV at +1, 0.01 eV at 0, 0.02 eV at −1, 0.03 eV at −2 and 0.03 eV at −3.", "At a charge of −1 the defect can capture a hole from the valence-band top, which frees 3.40 eV. The atoms then move, by 0.7 amu^½ Å in mass-weighted distance, and give 0.25 eV to phonons, so the emission peaks at 3.15 eV. That relaxation includes its change of +0.01 eV from the first supercell to the larger one in r²SCAN, since that cell changed the two charges' energies unequally. By the forces that set off that motion, the phonons' mean energy is 89 meV, and so the Huang–Rhys factor is 2.8. That makes the band 0.35 eV wide at half its height in the cold, and 0.36 eV at 300 K. The two states' parabolas cross 10.0 eV up, which is the classical barrier to capture without light. Any error in HSE06's gap passes into these energies. The two charges' structures weren't found in matching places and orientations, and copies that are alike in the crystal can differ in energy in this supercell at its one k-point. So the final state was relaxed again from its copy nearest the initial structure, and ended 0.09 eV higher. The forces lead towards that copy, so the relaxation and distance above are to it. Stiff modes rule the phonons' mean energy, so the Huang–Rhys factor is a lower bound. This isn't the light of a transition within Mn's own d or f shells, which wasn't calculated. This hybrid's light, as it's calculated here, wasn't checked against measurement.", "Where Mn has a partly filled d or f shell, its levels are less sure, since its starting structures and spins come from semilocal functionals, and a hybrid too can misplace such a shell. That near the conduction-band bottom, and at so high a charge, (−1/−2) may not lie in the gap at all, given the error of the correction for the cell's size.", "HSE06 often makes so wide a gap too narrow, by a few tenths of an eV or, in the widest, by over 2 eV, so levels may lie further from one edge or both than is given, and one just inside the true gap may be missed."], "on DD-RSH-CAM": ["Our DFT code then relaxed the perfect cell and eight of the defect's structures in DD-RSH-CAM, on the same lattice. The perfect cell's atoms hardly moved. The valence-band top is the perfect cell's highest level, moved by DD-RSH-CAM's step from its k-point to the true top, and the gap of 5.6 eV is DD-RSH-CAM's by our DFT code. DD-RSH-CAM's share of exact exchange falls from 100% at short range to 17% at long range, which is the inverse of the crystal's electronic permittivity, and is half way between at 0.3 Å.", "At each structure's end our DFT code searched for a lower electronic state, with the net spin free. The atoms were held in that search, so it can miss a state that is lower only once they have moved. For the states that count it found none more than 0.03 eV lower.", "With r²SCAN, VASP also relaxed the states that are stable or nearly so in a larger supercell, of 280 atoms whose images lie 12.8 Å apart, and corrected them likewise. That changed their energies by −0.16 eV at +1, −0.23 eV at 0, −0.47 eV at −1 and −0.56 eV at −2. DD-RSH-CAM wasn't run in that cell, and its energies at those charges are given the same changes. A still larger cell might move a level by up to as much again, either way. Any other charge takes the change of the nearest one that was repeated.", "As the Fermi level rises through the gap, the defect's charge goes from +1 to 0, then −1. (+1/0) lies 2.07 eV above the valence-band top and 3.49 eV below the conduction-band bottom. (0/−1) lies 3.47 eV above the valence-band top and 2.08 eV below the conduction-band bottom.", "Counting from the valence-band top, the study from r²SCAN's energies, in HSE06's gap of 5.3 eV, has (+1/0) at 1.92 eV; (0/−1) at 3.49 eV; (−1/−2) at 5.14 eV. That puts (+1/0) 3.38 eV, (0/−1) 1.81 eV and (−1/−2) 0.16 eV below HSE06's conduction-band bottom.", "At a charge of +1, it has 10 C at 1.74 to 1.96 Å. At a charge of 0, with one unpaired electron and 66% of the atoms' spin on one Mn, it has 10 C at 1.73 to 2.04 Å. At a charge of −1, with two unpaired electrons and 68% of the atoms' spin on one Mn, it has 10 C at 1.73 to 2.05 Å.", "The defect's own relaxation in DD-RSH-CAM gained 0.11 eV at +3, 0.14 eV at +2, 0.09 eV at +1, 0.02 eV at 0, 0.03 eV at −1, 0.05 eV at −2 and 0.03 eV at −3.", "At a charge of −1 the defect can capture a hole from the valence-band top, which frees 3.47 eV. The atoms then move, by 0.7 amu^½ Å in mass-weighted distance, and give 0.28 eV to phonons, so the emission peaks at 3.19 eV. That relaxation includes its change of +0.01 eV from the first supercell to the larger one in r²SCAN, since that cell changed the two charges' energies unequally. By the forces that set off that motion, the phonons' mean energy is 87 meV, and so the Huang–Rhys factor is 3.2. That makes the band 0.37 eV wide at half its height in the cold, and 0.38 eV at 300 K. The two states' parabolas cross 9.1 eV up, which is the classical barrier to capture without light. Any error in DD-RSH-CAM's gap passes into these energies. The two charges' structures weren't found in matching places and orientations, and copies that are alike in the crystal can differ in energy in this supercell at its one k-point. So the final state was relaxed again from its copy nearest the initial structure, and ended 0.09 eV higher. The forces lead towards that copy, so the relaxation and distance above are to it. Stiff modes rule the phonons' mean energy, so the Huang–Rhys factor is a lower bound. This isn't the light of a transition within Mn's own d or f shells, which wasn't calculated. This hybrid's light, as it's calculated here, wasn't checked against measurement.", "Where Mn has a partly filled d or f shell, its levels are less sure, since its starting structures and spins come from semilocal functionals, and a hybrid too can misplace such a shell."]}, "run_times": ["HSE06 single point, with a search for lower states, in our DFT code (128 atoms): 14 s on one H200.", "HSE06 relaxation, with a search for lower states, in our DFT code (128 atoms): 9 s on one H200.", "HSE06 band edges of the host in our DFT code (2 atoms): 4 s on 16 vCPUs (AMD EPYC).", "HSE06 relaxation, with a search for lower states, in our DFT code, 9 runs (129 atoms): 484 to 1,185 s each on 8 vCPUs (Intel Xeon).", "DD-RSH-CAM single point, with a search for lower states, in our DFT code (128 atoms): 24 s on one H200.", "DD-RSH-CAM relaxation, with a search for lower states, in our DFT code (128 atoms): 19 s on one H200.", "DD-RSH-CAM band edges of the host in our DFT code (2 atoms): 6 s on 16 vCPUs (AMD EPYC).", "DD-RSH-CAM relaxation, with a search for lower states, in our DFT code, 9 runs (129 atoms): 975 to 4,269 s each on 8 vCPUs (Intel Xeon).", "HSE06 single point, with a search for lower states, in our DFT code (129 atoms): 868 s on 8 vCPUs (Intel Xeon).", "DD-RSH-CAM single point, with a search for lower states, in our DFT code (129 atoms): 1,583 s on 8 vCPUs (Intel Xeon).", "HSE06 single point of a reference in our DFT code (29 atoms): 1,028 s on 8 vCPUs (Intel Xeon).", "r²SCAN single point, with a search for lower states, in our DFT code, 5 runs (128 to 129 atoms): 28 to 132 s each on 8 vCPUs (AMD EPYC, Intel Xeon).", "r²SCAN single point of a reference in our DFT code (29 atoms): 75 s on 8 vCPUs (AMD EPYC).", "G₀W₀ of the host in our DFT code (2 atoms): 6 s on 16 vCPUs (AMD EPYC).", "G₀W₀ of a doped supercell in our DFT code (129 atoms): 56 s on 16 vCPUs (Intel Xeon)."]}